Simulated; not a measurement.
{"formula": "Mg2HgTe3", "space_group": "Cc", "property": "relaxed structure and formation energy", "method": {"name": "r²SCAN+rVV10", "program": "dft", "known_error": "On compounds with a large volume per atom in our tests, it missed measured formation enthalpies by 0.06 eV per atom and volumes by 1.7% on average. Its competing phases and elements may have used any of our builds. Put on one zero, their energies agreed within 0.13 meV per atom in nine of ten, but about one magnetic run in fifty ended in another state."}, "notes": ["A learned potential took the relaxation's first steps, and DFT finished it. No distortion of lower symmetry was looked for, except any that an order of spins or orbitals brings, so the crystal may be unstable against one.", "The values with spin–orbit coupling rest on a further run, with no atom moved. All the others leave it out.", "The hull is built from a list of measured and predicted phases of these elements, in the same method. Most of those were relaxed by a learned potential and then loosely by DFT, which in a few left the potential's cell as it was.", "A label such as Mg1 counts that element's sites, in the structure's order.", "The formation energy is relative to hcp Mg, solid Hg and trigonal Te.", "Our list of phases has no other structure of this formula, so none was compared.", "The gap in r²SCAN+rVV10 is typically 20 to 30% too narrow, by our tests.", "With spin–orbit coupling a gap in r²SCAN+rVV10 is usually too narrow, so it needn't be nearer the real one than the gap without."], "structure": {"cell": {"a": 7.917, "b": 13.709, "c": 7.936, "beta": 109.59}, "sites": [["Mg", "4a", 0, 0.0827, 0], ["Mg", "4a", 0.0044, 0.2496, 0.5006], ["Hg", "4a", 0.0025, 0.4159, 0.9991], ["Te", "4a", 0.3739, 0.0854, 0.1207], ["Te", "4a", 0.3771, 0.253, 0.6286], ["Te", "4a", 0.3832, 0.4161, 0.128]], "relaxed_in": "r²SCAN+rVV10", "before_relaxation": {"source": "a calculated one from the Alexandria database", "space_group": "Cc", "cell": {"a": 8.024, "b": 13.899, "c": 8.04, "beta": 109.65}, "sites": [["Mg", "4a", 0, 0.0825, 0], ["Mg", "4a", 0.004, 0.2493, 0.5003], ["Hg", "4a", 0.0017, 0.4152, 0.9983], ["Te", "4a", 0.373, 0.0857, 0.1187], ["Te", "4a", 0.3761, 0.2538, 0.6284], ["Te", "4a", 0.3836, 0.4161, 0.128]]}}, "values": {"formation_energy_eV_per_atom": -0.728, "energy_above_hull_meV_per_atom": 12, "cohesive_energy_eV_per_atom": 2.71, "band_gap_eV": 1.71, "gap_is_direct": true, "least_direct_gap_eV": 1.71, "density_g_per_cm3": 5.17, "volume_Å3_per_atom": 33.81, "magnetic_order": "none", "formation_energy_with_spin_orbit_eV_per_atom": -0.727, "band_gap_with_spin_orbit_eV": 1.47, "least_direct_gap_with_spin_orbit_eV": 1.47, "dimensions_of_bonding": 3, "is_polar": true, "nearest_neighbours_Å": {"Mg–Te": 2.78, "Hg–Te": 2.83}, "neighbours": {"Mg1": "4 Te (3 at 2.78 and 1 at 2.79 Å) [MgTe₄ tetrahedron]", "Mg2": "4 Te (3 at 2.78 and 1 at 2.79 Å) [MgTe₄ tetrahedron]", "Hg": "4 Te (2 at 2.83 and 2 at 2.84 Å) [HgTe₄ tetrahedron]", "Te1": "2 Mg at 2.78 and 2.79 Å and 2 Hg at 2.83 Å", "Te2": "3 Mg at 2.78 Å and 1 Hg at 2.84 Å", "Te3": "3 Mg (2 at 2.78 and 1 at 2.79 Å) and 1 Hg at 2.84 Å"}, "lowest_mixture_of_other_formulas": [{"formula": "MgTe", "space_group": "P6_3mc", "share_of_atoms": 0.667, "formation_energy_eV_per_atom": -1.029, "structure_is_from": "the Materials Project"}, {"formula": "HgTe", "space_group": "F-43m", "share_of_atoms": 0.333, "formation_energy_eV_per_atom": -0.161, "structure_is_from": "the Materials Project"}], "energy_above_that_mixture_meV_per_atom": 12}, "notes_on_the_results": {"notes": ["Through its 4 Te, each Mg shares corners with 7 Mg (Mg–Te–Mg 110 to 111°) and 5 Hg. Through its 4 Te, Hg shares corners with 10 Mg and 2 Hg (Hg–Te–Hg 108°).", "The relaxed crystal is itself among the listed phases, one from Alexandria.", "No moments survive from a start with parallel spins.", "The band gap is direct, at Γ."]}, "run_times": {"relaxation_and_ground_state": ["The learned potential PET-MAD, first guess at the structure, which DFT may not use (12 atoms): 18 s on 4 vCPUs (Intel Xeon).", "r²SCAN+rVV10 single point, 2 runs (12 atoms, 3×3×3 k-mesh): 13 s and 34 s (spin-polarised) on 4 vCPUs (AMD EPYC).", "r²SCAN+rVV10 single point (12 atoms, 96 k-points): 13 s on 16 vCPUs (AMD EPYC).", "r²SCAN+rVV10 relaxation (12 atoms, 3×3×3 k-mesh, 5 steps): 11 s on 16 vCPUs (AMD EPYC).", "r²SCAN+rVV10 single point with band energies (12 atoms, 3×3×3 k-mesh, bands at 80 k-points): 18 s on 16 vCPUs (AMD EPYC).", "r²SCAN+rVV10 single point with band energies, 3 runs (12 atoms, 3×3×3 k-mesh): from 14 s (bands at 19 k-points) to 21 s (bands at 8 k-points) on 4 vCPUs, summing to 54 s.", "r²SCAN+rVV10+SOC single point with band energies, 2 runs (12 atoms, 3×3×3 k-mesh): 20 s (with a search for the band edges over many further k-points) and 23 s (bands at 9 k-points) on 16 vCPUs (AMD EPYC).", "Together these used 31 vCPU-minutes."]}}